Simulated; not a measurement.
{"formula": "NaTlRuCl6", "space_group": "C2", "property": "refractive index and optical absorption", "method": {"name": "r²SCAN+rVV10 by independent particles, moved to HSE06's gap, without excitons, local fields, phonons or spin–orbit coupling", "program": "dft", "known_error": "We have no test on magnets, and in our tests on 54 other crystals with direct gaps over 1.2 eV, it missed the refractive index measured below the gap by 3% on average."}, "notes": ["Spin–orbit coupling, which is left out, may change the gap and this spectrum.", "The onsets share the error of HSE06's gap. In our one test on a magnet of a 4d or 5d metal HSE06's gap was about 2 eV wider than the measured one, and in 44 magnetic insulators of 3d metals it missed by 0.7 eV on average.", "The remaining notes are on the crystal's structure and ground state.", "Without a U, the gap in r²SCAN+rVV10 of a compound with moments on an open d shell can be several times too narrow.", "The magnetic orders were compared without spin–orbit coupling, which is strong on Ru, and can change which is lowest.", "r²SCAN+rVV10 can choose the wrong magnetic order, or give one to a crystal that really has none."], "caution": "Some of these results are doubtful; see the notes after them.", "structure": {"cell": {"a": 14.111, "b": 10.64, "c": 7.061, "beta": 115.31}, "sites": [["Na", "4c", 0.2303, 0, 0.1631], ["Tl", "2a", 0, 0.356, 0], ["Tl", "2b", 0, 0.7334, 0.5], ["Ru", "4c", 0.2402, 0.6348, 0.2906], ["Cl", "4c", 0.1193, 0.5963, 0.938], ["Cl", "4c", 0.1376, 0.5106, 0.409], ["Cl", "4c", 0.1392, 0.8081, 0.2804], ["Cl", "4c", 0.1429, 0.1633, 0.3614], ["Cl", "4c", 0.1603, 0.2636, 0.8244], ["Cl", "4c", 0.1648, 0.9619, 0.7349]], "relaxed_in": "r²SCAN+rVV10", "starting_structure": "a calculated one from the Alexandria database"}, "values": {"refractive_index_at_long_wavelengths": 2.14, "electronic_permittivity": 4.58, "refractive_index_at_589_nm": 2.31, "refractive_index_at_589_nm_by_polarisation": {"nearly perpendicular to the bc plane": 2.14, "at 10° from c": 2.37, "along b": 2.4}, "birefringence_at_long_wavelengths": 0.096, "birefringence_at_589_nm": 0.257, "abbe_number": null, "onset_of_direct_absorption_at_1_per_μm_eV": 1.64, "onset_above_band_gap_eV": 0.02, "onset_of_direct_absorption_at_10_per_μm_eV": 1.65, "direct_absorption_at_589_nm_per_μm": 1.3, "efficiency_of_an_ideal_solar_cell_0.5_μm_thick_by_direct_absorption_percent": 26.3}, "ground_state": {"method": "r²SCAN+rVV10", "program": "dft", "energy_above_hull_meV_per_atom": 60, "magnetic_order": "antiferromagnetic"}, "notes_on_the_results": {"notes": ["Every transition is moved up by 1.21 eV, which makes the least direct gap 1.64 eV, as in HSE06. That is also its band gap, to within 0.02 eV.", "The transition across r²SCAN+rVV10's least direct gap is weak: its Kane energy 2|p|²/m is 0.02 eV, as a mean over polarisations. No transition at that point up to 3.0 eV higher has a mean Kane energy of 1 eV. But absorption is strong just above that gap, so the transition across the least direct gap doesn't describe the edge.", "Up to 9 eV, the mean ε₂, smoothed by 0.1 eV, has peaks of 1.8 at 1.7 eV, 2.7 at 3.7 eV, 3.3 at 5.4 eV and 4.8 at 6.8 eV.", "Light of 589 nm lies above the direct gap, so the index there is the real part of a complex one, which we haven't tested and which can change fast with the wavelength. The mean index rises by 0.3489 from 656 to 486 nm, for an Abbe number of 3.8, which doesn't count, since the crystal absorbs at or near those wavelengths.", "Sunlight (AM1.5G) offers 24.9 mA/cm² above the band gap of 1.62 eV, of which a film 500 nm thick on a mirror, with no reflection at its front, absorbs 21.7. With only the radiative loss of a perfect absorber with that gap, a film's efficiency would be 26.3%. That is as uncertain as the absorption near the edge.", "The shift exceeds the gap that it corrects, so the strength of the absorption near the edge is uncertain. Where that absorption is strong, the index is uncertain too, even at long wavelengths. In a magnet one shift for all transitions is crude, and those within an ion's own shell, which colour many such crystals, are missing. With Tl, spin–orbit coupling could lower the edge by anything from almost nothing to about 1.2 eV, and no value from this spectrum is corrected for that. If p, d or f levels of Tl form a band edge, spin–orbit coupling mixes them, which can brighten a weak or forbidden transition, though not one that parity forbids.", "The remaining notes are on the crystal's structure and ground state.", "The crystal's relaxation began in space group P312 with 9 atoms in the primitive cell, and didn't keep that symmetry.", "The ground state's band edges weren't searched for again with spin–orbit coupling, so its gap with that may be too wide."]}, "run_times": {"this_property": ["HSE06 single point with band energies (36 atoms, 9 k-points, bands at 7 k-points, spin-polarised): 1.7 min on 32 vCPUs (AMD EPYC).", "r²SCAN+rVV10 single point with independent-particle optics (36 atoms, 48 k-points, 351 bands, k·p interpolation between the k-points, spin-polarised): 6.6 min on 16 vCPUs (Intel Xeon).", "r²SCAN+rVV10 single point with independent-particle optics (36 atoms, 48 k-points, 1 k-point for the optics, 65 empty bands, spin-polarised): 2.6 min on 16 vCPUs (AMD EPYC).", "Together these used 3.4 vCPU-hours."]}}